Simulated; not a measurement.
{"formula": "Y5Ir3", "space_group": "P4/ncc", "property": "relaxed structure and formation energy", "method": {"name": "r²SCAN", "program": "our DFT code", "known_error": "On alloys and other crystals with few anions or none in our tests, it missed measured formation enthalpies by 0.05 eV per atom and volumes by 1.5% on average. Its competing phases and elements may have used one too. Put on one zero, their energies agreed within 0.13 meV per atom in nine of ten, but about one magnetic run in fifty ended in another state."}, "notes": ["A learned potential took the relaxation's first steps, and DFT finished it. No distortion of lower symmetry was looked for, except any that an order of spins or orbitals brings, so the crystal may be unstable against one.", "The values with spin–orbit coupling rest on a further run, with no atom moved. All the others leave it out. In our tests on six compounds, our DFT code and VASP differed by 0.01 eV per atom on average in the coupling's effect on the formation energy.", "The hull is built from a list of measured and predicted phases of these elements, in the same method. Most of those were relaxed by a learned potential and then loosely by DFT, which in a few left the potential's cell as it was.", "In our tests the cohesive energies of 22 transition metals missed by 0.4 eV per atom on average, and a compound carries its elements' errors in proportion.", "The states at the Fermi level are averaged over about 0.1 eV.", "A label such as Y1 counts that element's sites, in the structure's order.", "The formation energy is relative to hcp Y (ferromagnetic in r²SCAN, unlike the real metal; the moments lower it by about 40 meV per atom) and fcc Ir."], "caution": "Some of these results are doubtful; see the notes after them.", "values": {"formation_energy_eV_per_atom": -0.832, "energy_above_hull_meV_per_atom": 0, "cohesive_energy_eV_per_atom": 6.08, "band_gap_eV": 0.0, "states_at_fermi_level_per_eV_per_atom": 0.64, "unenhanced_sommerfeld_coefficient_mJ_per_K2_per_mol_of_atoms": 1.5, "density_g_per_cm3": 8.97, "volume_Å3_per_atom": 23.64, "magnetic_order": "none", "formation_energy_with_spin_orbit_eV_per_atom": -0.814, "band_gap_with_spin_orbit_eV": 0.0, "states_at_fermi_level_with_spin_orbit_per_eV_per_atom": 0.6, "dimensions_of_bonding": 3, "is_polar": false, "nearest_neighbours_Å": {"Y–Ir": 2.85}, "neighbours": {"Y1": "4 Ir at 2.85 Å and 6 Y (2 at 3.20 and 4 at 3.40 Å)", "Y2": "5 Ir at 2.86 to 3.16 Å and 8 Y at 3.40 to 3.73 Å", "Ir1": "8 Y (4 at 2.92 and 4 at 2.94 Å) and 2 Ir at 3.20 Å", "Ir2": "8 Y at 2.85 to 3.16 Å"}, "lowest_mixture_of_other_formulas": [{"formula": "Y4Ir3", "space_group": "R-3m", "share_of_atoms": 0.583, "formation_energy_eV_per_atom": -0.859, "structure_is_from": "Alexandria"}, {"formula": "Y7Ir3", "space_group": "Pnma", "share_of_atoms": 0.417, "formation_energy_eV_per_atom": -0.713, "structure_is_by_analogy": true}], "energy_above_that_mixture_meV_per_atom": -34}, "structure": {"origin_choice": 2, "cell": {"a": 10.877, "c": 6.393}, "sites": [["Y", "4b", 0.75, 0.25, 0], ["Y", "16g", 0.0421, 0.1613, 0.1141], ["Ir", "4c", 0.25, 0.25, 0.3665], ["Ir", "8f", 0.0968, 0.9032, 0.25]], "relaxed_in": "r²SCAN", "before_relaxation": {"source": "a calculated one from the Materials Project", "space_group": "P4/ncc", "origin_choice": 2, "cell": {"a": 10.88, "c": 6.39}, "sites": [["Y", "4b", 0.75, 0.25, 0], ["Y", "16g", 0.0419, 0.1619, 0.1162], ["Ir", "4c", 0.25, 0.25, 0.3696], ["Ir", "8f", 0.0966, 0.9034, 0.25]]}}, "notes_on_the_results": {"notes": ["Learned potentials relaxed some other structures of this formula and put them higher, and DFT didn't calculate them, so one may still be lower. The nearest is in space group P6_3/mcm, and is estimated to lie about 40 meV per atom higher.", "The relaxed crystal is itself among the listed phases, one from the Materials Project, and the Materials Project or the COD lists a sample in its space group.", "No lower state came from starting with parallel spins."]}, "run_times": {"relaxation_and_ground_state": ["The learned potential PET-MAD, first guess at the structure, which DFT may not use (32 atoms): 13 s on 4 vCPUs (AMD EPYC).", "Our DFT code, r²SCAN single point (32 atoms, 16 k-points, spin-polarised): 97 s on 4 vCPUs (AMD EPYC).", "Our DFT code, r²SCAN single point, 4 runs (32 atoms): from 16 s (54 k-points, light settings) to 28 s (54 k-points, spin-polarised, light settings) on 16 vCPUs (AMD EPYC), summing to 88 s.", "Our DFT code, r²SCAN relaxation (32 atoms, 54 k-points, 5 steps): 36 s on 16 vCPUs (AMD EPYC).", "Our DFT code, r²SCAN single point with band energies (32 atoms, 72 k-points, bands at 53 k-points): 35 s on 16 vCPUs (AMD EPYC).", "Our DFT code, r²SCAN single point with density of states (32 atoms, 45 k-points, 360-point k-mesh for the density of states): 39 s on 16 vCPUs (AMD EPYC).", "Our DFT code, r²SCAN+SOC single point with density of states (32 atoms, 45 k-points, 360-point k-mesh for the density of states): 2.2 min on 16 vCPUs (AMD EPYC).", "Together these used 96 vCPU-minutes."]}}